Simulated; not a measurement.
{"formula": "MoMn2GaN", "space_group": "P4/mmm", "property": "optical response and colour of a metal", "method": {"name": "r²SCAN", "program": "dft", "known_error": "In our tests on 21 metals, its reflectance near 633 nm missed the measured one by 4 percentage points in the median, but by 19 to 28 in copper, TiN and AuAl₂, and in an earlier test by 38 in VN."}, "notes": ["The spectrum is that of independent particles, without local fields or spin–orbit coupling. The free electrons' damping isn't calculated, but taken as 0.1 eV. The transitions between bands are smeared by 0.1 eV, and their lifetimes, which would smooth peaks and dips, are left out.", "A reflectance is a flat surface's at normal incidence, and the colour is that of its mirror reflection in daylight. They and ε are means over polarisations. The film is free-standing and has that mean ε, and the sunlight is AM1.5G. The sphere is far smaller than the wavelength, and a value for a range is a mean over photon energy.", "These are the figures of the magnetic order that is given, and can change much with that order. The plasma energy and colour can be far off if the moments are false. Its magnetic order, with its orbitals, has less symmetry than the structure, and so adds to any difference between polarisations. Domains, or warmth, would average that part out.", "The lowest plasmon is taken as the first energy at which ε₁ rises through zero with an ε₂ under 2, or under 5 if that zero is sharp. The strongest peak of energy loss can lie far higher. Over 8 eV ε₁ often grazes zero, so the plasmon can be many eV wide, and another zero could have counted. Its energy hasn't been tested against measurement.", "The remaining notes are on the crystal's structure and ground state.", "r²SCAN can give a metal moments that are too large, or that the real one lacks, and can choose the wrong order."], "caution": "The crystal's structure or ground state is in some doubt; see the notes after the results.", "structure": {"cell": {"a": 3.93, "c": 4.1}, "sites": [["Mo", "1a", 0, 0, 0], ["Mn", "2e", 0, 0.5, 0.5], ["Ga", "1c", 0.5, 0.5, 0], ["N", "1b", 0, 0, 0.5]], "relaxed_in": "r²SCAN", "starting_structure": "a calculated one from the Alexandria database"}, "values": {"unscreened_plasma_energy_of_free_electrons_eV": 2.51, "polarisation_of_plasmon_and_onset": "across c", "lowest_plasmon_eV": 15.24, "interband_onset_eV": null, "reflectance_percent": {"450 nm": 50, "550 nm": 52, "633 nm": 54, "650 nm": 54}, "permittivity_at_633_nm": {"ε1": 5.3, "ε2": 24}, "interband_ε2": {"0.5 eV": 60, "0.75 eV": 43, "1 eV": 29, "1.25 eV": 25, "1.5 eV": 27, "2 eV": 24, "3 eV": 14, "5 eV": 10}, "colour_CIELAB": {"L*": 78, "a*": 0, "b*": 3, "C*": 3}, "sunlight_absorbed_by_an_opaque_piece_percent": 46, "daylight_through_a_10_nm_film_percent": 21, "width_of_hyperbolic_range_eV": null, "absorption_of_a_small_sphere_in_water_um2_per_um3": {"400 to 700 nm": 13, "700 to 1350 nm": 4.5}, "mean_interband_ε2_from_800_to_2500_nm": 35}, "ground_state": {"method": "r²SCAN", "program": "dft", "energy_above_hull_meV_per_atom": 19, "magnetic_order": "antiferromagnetic"}, "notes_on_the_results": {"notes": ["The free electrons' plasma energy is 2.51 eV (2.7 across c and 2.1 along c). The plasmon is given for light polarised across c, where the crystal conducts best. That polarisation's ε₁ first rises through zero at 0.32 eV, but with an ε₂ of 71 that is too damped to count as a plasmon. The lowest zero that is sharp, or has little loss, is the plasmon at 15.24 eV.", "Up to 8 eV, the mean ε₂ of the transitions between bands has a local peak of 60 at 0.5 eV. For light polarised across c, the ε₂ of the transitions between bands is already over 1 at 0.3 eV, the lowest energy that is looked at, so no onset is given. A clear window, in which it stays under 1 just above the plasmon, is looked for only where the plasmon lies under 5 eV.", "The absorption of a small sphere of it in water has no strong, clear peak between 0.5 and 5 eV, but rises to 51 μm² per μm³ by 5 eV. The sphere's plasmon needs ε₁ near −3.5 and a small ε₂.", "From 2.85 eV to 3.50 eV, ε₁ is negative for one polarisation and positive for another, and that is the widest of several such stretches. But to count as hyperbolic it has to be larger in size than ε₂ in both, and no such range is 0.05 eV wide. Within that stretch it comes nearest at 3.12 eV, where ε is 2.7 + 12i across c and −2.1 + 17i along c.", "The order of its spins splits polarisations that the structure makes alike, so its contrast between polarisations and any hyperbolic range may owe something to that order, and aren't given as values.", "The remaining notes are on the crystal's structure and ground state.", "In its magnetic order, a distortion strains the crystal by up to 0.3%, which is averaged out in the structure that is given."]}, "run_times": {"this_property": ["r²SCAN single point with independent-particle optics (10 atoms, 9×9×9 k-mesh, 135 bands, k·p interpolation between the k-points, spin-polarised): 71 s on 16 vCPUs (AMD EPYC)."]}}